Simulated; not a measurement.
{"property": "hyperfine couplings of a paramagnetic defect, as ESR and ENDOR would see them", "host": "β-Ga₂O₃", "formula": "Ga2O3", "defect": "Be on a site of Ga next to F on a site of O", "symbol": "Be_Ga–F_O", "charge": 1, "spin_S": "1/2", "lies_on": "site 1 of Ga's 2 kinds (4 O at a mean 1.84 Å in the crystal) and site 1 of O's 3 kinds (3 Ga at a mean 1.91 Å in the crystal)", "method": "Every coupling is calculated by DFT, and not measured, in the plane-wave PAW program VASP 6.6.1 (a patched build), with the tensors as in Szász, Hornos, Marsman and Gali (Phys. Rev. B 88, 075202). Each is under its method's name: the screened hybrid HSE06; DD-PBE0, an unscreened hybrid with a share of 1/ε∞ = 0.265 of exact exchange (with ε∞ from r²SCAN in our DFT code); the meta-GGA r²SCAN; or the GGA PBEsol. With less exact exchange a trapped carrier tends to spread further. The cell has 170 sites, on r²SCAN's lattice from our DFT code, with the Γ point alone, a cutoff of 405 eV and the PAW files Be_sv, F, Ga_d_GW and O. The starting structure and the spin came from an earlier search over sites, shapes and spins, in r²SCAN and HSE06 in our DFT code. HSE06 relaxed it at that spin, aiming at forces under 0.05 eV/Å. Each method was then made self-consistent at that one structure and spin, from HSE06's orbitals. The contact term includes VASP's perturbative term for the core's polarisation at F and O, which VASP finds with a GGA's potential in every method. It leaves out the frozen core's polarisation at Ga. The calculation is scalar-relativistic, with no spin–orbit coupling, and so has no g shift and no orbital term. It has no vibrations either. Nuclear spins, moments and abundances are from EasySpin's table, after Stone (IAEA INDC(NDS)-0658 and 0650).", "lab_check": "For nuclei other than transition-metal guests' own, the method passed its check against 73 measured couplings of 45 centres: HSE06's median error in a coupling's size was 7%, with 65 within 30%. DD-PBE0's was 7%, r²SCAN's 10% and PBEsol's 19%. HSE06's median error in 16 measured quadrupole couplings' sizes was 8%, and 58 of 71 centres had the point group of their source's model. Signs weren't checked, and many of the measured values were read from abstracts or from others' tables. Another 8 measured centres have no finished calculation.", "known_error": "In tests in HSE06 on a few centres, the largest coupling of the atom with the most spin changed by up to 7% in a cell twice as large (5 centres, in SiC, AlN, Si₃N₄ and HfO₂), by up to 3% with a higher cutoff and finer grids (9 centres), and by under 1% when relaxed further (10). In the first two of those tests, weaker couplings changed by up to 11% and 6%. All of those were at the Γ point. For five more centres in smaller cells of InGaZnO₄, In₂O₃ and ZnO, three of them at a mean-value point, the higher cutoff and finer grids changed none by over 4%. In narrower gaps the spin reaches further, and the errors are larger: for Se⁺ in Si, in PBEsol, 512 sites on a mesh changed the nearest Si's coupling by about 20%, and a weaker one by over a factor of two. Each PAW file was tested on a few small radicals or free ions, against all-electron X2C in PySCF in the same functional, with the coupling's operator by our own code. Each isotope below has VASP's error in a for the worst test with s-like spin, and for the worst with pure p or d spin, whose a comes from polarisation alone, where there was such a test. Those errors are percentages of the all-electron HSE06 value, and a positive one lies on the side away from zero. With p or d spin, much of r²SCAN's and PBEsol's difference from HSE06 in a is this error in the core's treatment, so b and the atoms' spins compare the functionals more fairly. The field gradients weren't tested in that way. Quadrupole couplings of B, Zn, Ga, Ge and In may be somewhat off. Searching 61 defects again, with three times the random moves, found a lower state at 7 of their 183 stable charges (4%).", "definitions": "Couplings are for H = S·A·I, with the state's whole spin S, and include the sign of the isotope's magnetic moment. The isotropic part a is the contact term. The axial part b is half of the dipolar principal value of largest size, so an axial tensor has a + 2b along its axis and a − b across it. At g = 2, 28.0 MHz splits a line by 1 mT. Vzz is the electric field gradient's principal value of largest size, and η is |Vxx − Vyy|/|Vzz|. In the methods other than HSE06, b and Vzz are from the principal values whose axes lie nearest to HSE06's. An atom's spin is the net spin, in electrons, of all the space that is nearer to it than to any other atom, so a vacancy's is shared among its neighbours. The parts by angular momentum are those within its PAW sphere, which misses much of a diffuse orbital and can take in some of a neighbour's. Places are in Å from the defect's middle. They and the axes are in the Cartesian frame of the primitive cell below. A small v is a vacancy.", "notes": ["The quadrupole coupling of Be may be somewhat too large, through its PAW file.", "In r²SCAN the a of Be is a little rough. "], "structure_in_HSE06": {"in_words": "One Be lies on a 4-fold site of Ga, with 3 O at 1.59 to 1.74 Å and 1 F at 1.71 Å. One F lies 0.32 Å from a 3-fold site of O, with 1 Be at 1.71 Å, 2 Ga at 2.21 to 2.29 Å and 5 O at 2.62 to 2.85 Å. Those two atoms are 1.71 Å apart.", "atoms_as_element_x_y_z_spin": ["Be 0.18 0.07 0.83 -0.01", "F -0.18 -0.07 -0.83 0.01", "O 1.12 1.35 0.94 0.00", "O -1.07 -0.01 1.88 0.00", "O 1.08 -1.40 1.05 0.75", "Ga 0.12 -1.62 -2.38 0.00", "Ga 0.13 1.59 -2.38 0.00", "O 0.68 -1.55 3.43 0.20"]}, "spin_on_all_atoms_by_element": {"HSE06": {"Be": -0.01, "F": 0.01, "Ga": -0.02, "O": 1.02}, "DD-PBE0": {"Be": -0.01, "F": 0.01, "Ga": -0.02, "O": 1.02}, "r²SCAN": {"Be": -0.01, "F": 0.01, "Ga": -0.02, "O": 1.02}, "PBEsol": {"Be": 0.0, "F": 0.01, "Ga": -0.02, "O": 1.01}}, "isotopes": {"¹⁹F": {"I": "1/2", "γ/2π_MHz/T": 40.078, "natural_abundance_percent": 100.0, "tests_on_radicals": {"with s-like spin": {"all_electron_a_in_HSE06_MHz": 999, "VASP's_error_percent": {"HSE06": -1, "r²SCAN": 7, "PBEsol": 0}}, "with pure p spin": {"all_electron_a_in_HSE06_MHz": 153, "VASP's_error_percent": {"HSE06": 32, "r²SCAN": 205, "PBEsol": 59}}, "VASP's_error_in_b_in_HSE06_percent": 1}}, "⁹Be": {"I": "3/2", "γ/2π_MHz/T": -5.983, "Q_barn": 0.0529, "natural_abundance_percent": 100.0, "tests_on_radicals": {"with s-like spin": {"all_electron_a_in_HSE06_MHz": -180, "VASP's_error_percent": {"HSE06": 0, "r²SCAN": -8, "PBEsol": 1}}, "VASP's_error_in_b_in_HSE06_percent": -4}}, "¹⁷O": {"I": "5/2", "γ/2π_MHz/T": -5.774, "Q_barn": -0.0256, "natural_abundance_percent": 0.038, "tests_on_radicals": {"with s-like spin": {"all_electron_a_in_HSE06_MHz": -275, "VASP's_error_percent": {"HSE06": 3, "r²SCAN": 15, "PBEsol": 6}}, "with pure p spin": {"all_electron_a_in_HSE06_MHz": -58.8, "VASP's_error_percent": {"HSE06": 5, "r²SCAN": 69, "PBEsol": 19}}, "VASP's_error_in_b_in_HSE06_percent": 2}}, "⁶⁹Ga": {"I": "3/2", "γ/2π_MHz/T": 10.248, "Q_barn": 0.171, "natural_abundance_percent": 60.108, "tests_on_radicals": {"with s-like spin": {"all_electron_a_in_HSE06_MHz": 1783, "VASP's_error_percent": {"HSE06": -1, "r²SCAN": -3, "PBEsol": 0}}, "with pure p spin": {"all_electron_a_in_HSE06_MHz": -310, "VASP's_error_percent": {"HSE06": 22, "r²SCAN": 31, "PBEsol": 5}}, "VASP's_error_in_b_in_HSE06_percent": -2}}}, "about_the_shells": "No symmetry was imposed on the runs. The approximate point group has those of the crystal's operations that keep the nearby atoms within 0.07 Å (0.2 Å in a flexible network, if its bonds match), and the main spins and their couplings within 15%, in HSE06 or on a mesh if one was run. Spins and tensors are averaged over it, since the supercell and its k-point often have less symmetry than the defect. Where they split like nuclei by more than that, the group found is too low. A shell is the nuclei of one element that lie about as far from the defect's middle and whose principal values match within about 5% of the largest, by symmetry or by chance. Its values are their mean, and its place, neighbours and axis are those of one of them. Only the defect's own atoms, those with the most spin and the most strongly coupled are given, and none that lies nearly as close to the defect's image in the next cell. The values are for one frozen structure, whose spin can be gathered on fewer atoms than ESR finds. A real centre that hops or tunnels between like distortions shows their average, and one on another of the host's sites may differ.", "approximate_point_group": "C1", "shells": [{"nucleus": "¹⁹F", "count": 1, "role": "the defect's own", "place_Å": "-0.18 -0.07 -0.83", "from_the_nearest_atom_with_the_most_spin_Å": 2.63, "neighbours": "1 Be at 1.71 Å", "spin_on_each_atom": {"HSE06": 0.008, "DD-PBE0": 0.008, "r²SCAN": 0.008, "PBEsol": 0.007}, "spin_in_its_sphere_in_HSE06": {"p": 0.007}, "isotropic_a_MHz": {"HSE06": 8.15, "DD-PBE0": 8.98, "r²SCAN": 6.4, "PBEsol": 1.15}, "core's_part_of_a_in_HSE06_MHz": -11.0, "axial_b_MHz": {"HSE06": 18.3, "DD-PBE0": 18.3, "r²SCAN": 18.0, "PBEsol": 16.1}, "principal_values_in_HSE06_MHz": [44.8, -10.5, -9.87], "axis_of_b_in_HSE06": "0.55 -0.53 0.65"}, {"nucleus": "⁹Be", "count": 1, "role": "the defect's own", "place_Å": "0.18 0.07 0.83", "from_the_nearest_atom_with_the_most_spin_Å": 1.74, "neighbours": "3 O at 1.59 to 1.74 Å and 1 F at 1.71 Å", "spin_on_each_atom": {"HSE06": -0.006, "DD-PBE0": -0.006, "r²SCAN": -0.006, "PBEsol": -0.004}, "spin_in_its_sphere_in_HSE06": {"s": -0.002, "p": -0.006}, "isotropic_a_MHz": {"HSE06": 2.62, "DD-PBE0": 2.64, "r²SCAN": 2.63, "PBEsol": 1.76}, "axial_b_MHz": {"HSE06": -1.2, "DD-PBE0": -1.22, "r²SCAN": -1.05, "PBEsol": -0.88}, "principal_values_in_HSE06_MHz": [4.04, 3.62, 0.22], "axis_of_b_in_HSE06": "-0.52 0.85 -0.13", "quadrupole_coupling_eQVzz/h_MHz": {"HSE06": -0.95, "DD-PBE0": -0.95, "r²SCAN": -0.87, "PBEsol": -0.82}, "η_in_HSE06": 0.86}, {"nucleus": "¹⁷O", "count": 1, "role": "the one with the most spin in HSE06", "place_Å": "1.08 -1.40 1.05", "neighbours": "1 Be at 1.74 Å and 2 Ga at 1.93 to 2.13 Å", "spin_on_each_atom": {"HSE06": 0.754, "DD-PBE0": 0.767, "r²SCAN": 0.663, "PBEsol": 0.548}, "spin_in_its_sphere_in_HSE06": {"s": 0.014, "p": 0.623}, "isotropic_a_MHz": {"HSE06": -66.9, "DD-PBE0": -68.2, "r²SCAN": -98.5, "PBEsol": -34.6}, "core's_part_of_a_in_HSE06_MHz": 100, "axial_b_MHz": {"HSE06": -117, "DD-PBE0": -119, "r²SCAN": -104, "PBEsol": -83.9}, "principal_values_in_HSE06_MHz": [-301, 50.9, 49.1], "axis_of_b_in_HSE06": "-0.23 -0.07 0.97", "quadrupole_coupling_eQVzz/h_MHz": {"HSE06": -10.3, "DD-PBE0": -10.6, "r²SCAN": -8.28, "PBEsol": -5.42}, "η_in_HSE06": 0.21}, {"nucleus": "¹⁷O", "count": 1, "place_Å": "0.68 -1.55 3.43", "from_the_nearest_atom_with_the_most_spin_Å": 2.43, "neighbours": "3 Ga at 1.87 to 1.99 Å", "spin_on_each_atom": {"HSE06": 0.205, "DD-PBE0": 0.197, "r²SCAN": 0.237, "PBEsol": 0.251}, "spin_in_its_sphere_in_HSE06": {"s": 0.007, "p": 0.181}, "isotropic_a_MHz": {"HSE06": -46.2, "DD-PBE0": -46.5, "r²SCAN": -52.9, "PBEsol": -30.5}, "core's_part_of_a_in_HSE06_MHz": 29.8, "axial_b_MHz": {"HSE06": -35.0, "DD-PBE0": -33.8, "r²SCAN": -39.5, "PBEsol": -40.0}, "principal_values_in_HSE06_MHz": [-116, -11.2, -11.2], "axis_of_b_in_HSE06": "-0.23 -0.02 0.97", "quadrupole_coupling_eQVzz/h_MHz": {"HSE06": 1.75, "DD-PBE0": 1.9, "r²SCAN": 1.13, "PBEsol": 1.03}, "η_in_HSE06": 0.04}, {"nucleus": "⁶⁹Ga", "count": 1, "place_Å": "0.14 -3.04 0.62", "from_the_nearest_atom_with_the_most_spin_Å": 1.93, "neighbours": "4 O at 1.81 to 1.93 Å", "spin_on_each_atom": {"HSE06": -0.007, "DD-PBE0": -0.007, "r²SCAN": -0.007, "PBEsol": -0.004}, "spin_in_its_sphere_in_HSE06": {"s": -0.004, "p": -0.009, "d": 0.003}, "isotropic_a_MHz": {"HSE06": -67.8, "DD-PBE0": -67.6, "r²SCAN": -69.1, "PBEsol": -59.5}, "axial_b_MHz": {"HSE06": -1.24, "DD-PBE0": -1.26, "r²SCAN": -1.43, "PBEsol": -1.28}, "principal_values_in_HSE06_MHz": [-70.3, -67.6, -65.6], "quadrupole_coupling_eQVzz/h_MHz": {"HSE06": 30.7, "DD-PBE0": 31.1, "r²SCAN": 27.7, "PBEsol": 25.3}, "η_in_HSE06": 0.89}, {"nucleus": "⁶⁹Ga", "count": 1, "place_Å": "3.19 -1.53 1.28", "from_the_nearest_atom_with_the_most_spin_Å": 2.13, "neighbours": "6 O at 1.91 to 2.13 Å", "spin_on_each_atom": {"HSE06": -0.006, "DD-PBE0": -0.006, "r²SCAN": -0.006, "PBEsol": -0.005}, "spin_in_its_sphere_in_HSE06": {"s": -0.002, "p": -0.004, "d": -0.001}, "isotropic_a_MHz": {"HSE06": -32.9, "DD-PBE0": -32.4, "r²SCAN": -34.7, "PBEsol": -34.0}, "axial_b_MHz": {"HSE06": -0.37, "DD-PBE0": -0.37, "r²SCAN": -0.64, "PBEsol": -0.49}, "principal_values_in_HSE06_MHz": [-33.6, -32.6, -32.4], "axis_of_b_in_HSE06": "0.98 -0.12 0.16", "quadrupole_coupling_eQVzz/h_MHz": {"HSE06": 17.2, "DD-PBE0": 17.5, "r²SCAN": 15.1, "PBEsol": 13.3}, "η_in_HSE06": 0.8}, {"nucleus": "⁶⁹Ga", "count": 1, "place_Å": "1.62 -0.01 3.93", "from_the_nearest_atom_with_the_most_spin_Å": 3.25, "neighbours": "4 O at 1.83 to 1.87 Å", "spin_on_each_atom": {"HSE06": -0.003, "DD-PBE0": -0.002, "r²SCAN": -0.003, "PBEsol": -0.001}, "spin_in_its_sphere_in_HSE06": {"s": -0.001, "p": -0.003, "d": 0.001}, "isotropic_a_MHz": {"HSE06": -24.5, "DD-PBE0": -23.7, "r²SCAN": -31.3, "PBEsol": -27.8}, "axial_b_MHz": {"HSE06": 0.53, "DD-PBE0": 0.52, "r²SCAN": 0.74, "PBEsol": 0.83}, "principal_values_in_HSE06_MHz": [-25.2, -24.8, -23.4], "axis_of_b_in_HSE06": "-0.10 0.23 0.97", "quadrupole_coupling_eQVzz/h_MHz": {"HSE06": 20.4, "DD-PBE0": 20.4, "r²SCAN": 20.1, "PBEsol": 20.1}, "η_in_HSE06": 0.66}, {"nucleus": "⁶⁹Ga", "count": 1, "place_Å": "1.62 -3.08 3.93", "from_the_nearest_atom_with_the_most_spin_Å": 3.38, "neighbours": "4 O at 1.82 to 1.87 Å", "spin_on_each_atom": {"HSE06": -0.002, "DD-PBE0": -0.002, "r²SCAN": -0.002, "PBEsol": -0.001}, "spin_in_its_sphere_in_HSE06": {"s": -0.001, "p": -0.002, "d": 0.001}, "isotropic_a_MHz": {"HSE06": -24.3, "DD-PBE0": -23.5, "r²SCAN": -31.2, "PBEsol": -27.5}, "axial_b_MHz": {"HSE06": 0.43, "DD-PBE0": 0.43, "r²SCAN": 0.62, "PBEsol": 0.74}, "principal_values_in_HSE06_MHz": [-25.2, -24.4, -23.5], "quadrupole_coupling_eQVzz/h_MHz": {"HSE06": 21.0, "DD-PBE0": 21.0, "r²SCAN": 20.7, "PBEsol": 20.6}, "η_in_HSE06": 0.85}], "agreement_between_methods": {"about": "Each is against HSE06. The overlap is 1 − Σ|s − s′|/Σ(|s| + |s′|) over all atoms, and is 1 where their spins are the same. The counts and the mean are over the shells above that have a principal value of 5 MHz or more in HSE06, and the mean is of the changes' sizes, in the principal value whose axis lies nearest to that of HSE06's largest. DD-PBE0 has nearly HSE06's share of exact exchange in this host, so their agreement is little test.", "DD-PBE0": {"overlap_of_the_atoms'_spins": 0.99, "shells_with_the_same_sign_of_a": "7 of 7", "same_strongest_shell": true, "mean_change_in_the_largest_principal_value_percent": 2}, "r²SCAN": {"overlap_of_the_atoms'_spins": 0.91, "shells_with_the_same_sign_of_a": "7 of 7", "same_strongest_shell": true, "mean_change_in_the_largest_principal_value_percent": 12}, "PBEsol": {"overlap_of_the_atoms'_spins": 0.8, "shells_with_the_same_sign_of_a": "7 of 7", "same_strongest_shell": true, "mean_change_in_the_largest_principal_value_percent": 16}}, "host_crystal": {"space_group": "C2/m", "primitive_cell_Å": ["0.0000 3.0398 0.0000", "-1.3888 0.0000 5.6410", "6.1283 -1.5199 0.0022"], "supercell_matrix": [[-2, -2, -1], [-4, 1, 0], [1, -1, -2]], "nearest_image_Å": 12.6}, "run_times": ["a rough start in PBEsol or PBEsol+U, an HSE06 relaxation, and the couplings in HSE06 and then in the three other methods, in VASP (170 atoms): 18,060 s on 32 vCPUs (AMD EPYC)."]}